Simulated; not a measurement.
{"formula": "Sc6CuAs2", "space_group": "P-62m", "property": "optical response and colour of a metal", "method": {"name": "r²SCAN", "program": "dft", "known_error": "In our tests on 21 metals, its reflectance near 633 nm missed the measured one by 4 percentage points in the median, but by 19 to 28 in copper, TiN and AuAl₂, and in an earlier test by 38 in VN."}, "notes": ["The spectrum is that of independent particles, without local fields or spin–orbit coupling. The free electrons' damping isn't calculated, but taken as 0.1 eV. The transitions between bands are smeared by 0.1 eV, and their lifetimes, which would smooth peaks and dips, are left out.", "A reflectance is a flat surface's at normal incidence, and the colour is that of its mirror reflection in daylight. They and ε are means over polarisations. The film is free-standing and has that mean ε, and the sunlight is AM1.5G. The sphere is far smaller than the wavelength, and a value for a range is a mean over photon energy.", "These are the figures of the magnetic order that is given, and can change much with that order. The plasma energy and colour can be far off if the moments are false.", "The lowest plasmon is taken as the first energy at which ε₁ rises through zero with an ε₂ under 2, or under 5 if that zero is sharp. The strongest peak of energy loss can lie far higher. Over 8 eV ε₁ often grazes zero, so the plasmon can be many eV wide, and another zero could have counted. Its energy hasn't been tested against measurement.", "The remaining notes are on the crystal's structure and ground state.", "r²SCAN can give a metal moments that are too large, or that the real one lacks, and can choose the wrong order."], "structure": {"cell": {"a": 7.349, "c": 3.873}, "sites": [["Sc", "3f", 0.4112, 0, 0], ["Sc", "3g", 0.7518, 0, 0.5], ["Cu", "1a", 0, 0, 0], ["As", "2d", "1/3", "2/3", 0.5]], "relaxed_in": "r²SCAN", "starting_structure": "a calculated one from the Alexandria database"}, "values": {"unscreened_plasma_energy_of_free_electrons_eV": 2.25, "least_unscreened_plasma_energy_over_polarisations_eV": 1.6, "polarisation_of_plasmon_and_onset": "along c", "lowest_plasmon_eV": 15.43, "interband_onset_eV": null, "reflectance_percent": {"450 nm": 34, "550 nm": 40, "633 nm": 47, "650 nm": 48}, "permittivity_at_633_nm": {"ε1": 0.01, "ε2": 13}, "interband_ε2": {"0.5 eV": 23, "0.75 eV": 17, "1 eV": 27, "1.25 eV": 22, "1.5 eV": 22, "2 eV": 13, "3 eV": 9.5, "5 eV": 7.5}, "colour_CIELAB": {"L*": 70, "a*": 3, "b*": 8, "C*": 9}, "sunlight_absorbed_by_an_opaque_piece_percent": 53, "daylight_through_a_10_nm_film_percent": 38, "width_of_hyperbolic_range_eV": 0.0, "absorption_of_a_small_sphere_in_water_um2_per_um3": {"400 to 700 nm": 19, "700 to 1350 nm": 5.9}, "mean_interband_ε2_from_800_to_2500_nm": 22}, "ground_state": {"method": "r²SCAN", "program": "dft", "energy_above_hull_meV_per_atom": 23, "magnetic_order": "ferromagnetic"}, "notes_on_the_results": {"notes": ["The free electrons' plasma energy is 2.25 eV (1.6 across c and 3.2 along c). The plasmon is given for light polarised along c, where the crystal conducts best. That polarisation's ε₁ first rises through zero at 0.68 eV, but with an ε₂ of 19 that is too damped to count as a plasmon. The lowest zero that is sharp, or has little loss, is the plasmon at 15.43 eV.", "Up to 8 eV, the mean ε₂ of the transitions between bands has local peaks of 27 at 1.0 eV and 11 at 3.8 eV. For light polarised along c, the ε₂ of the transitions between bands is already over 1 at 0.3 eV, the lowest energy that is looked at, so no onset is given. A clear window, in which it stays under 1 just above the plasmon, is looked for only where the plasmon lies under 5 eV.", "At 633 nm, by axis, ε is −0.14 + 15i across c and 0.31 + 9.9i along c. Depending on the polarisation, it reflects 49% across c and 41% along c, a contrast of 8 points.", "The absorption of a small sphere of it in water has no strong, clear peak between 0.5 and 5 eV, but rises to 67 μm² per μm³ by 5 eV. The sphere's plasmon needs ε₁ near −3.5 and a small ε₂.", "From 1.18 eV to 1.71 eV, ε₁ is negative for one polarisation and positive for another, and that is the widest of several such stretches. But to count as hyperbolic it has to be larger in size than ε₂ in both, and no such range is 0.05 eV wide. Within that stretch it comes nearest at 1.48 eV, where ε is 9.8 + 26i across c and −3.6 + 16i along c."]}, "run_times": {"this_property": ["r²SCAN single point with independent-particle optics (9 atoms, 637 k-points, 145 bands, k·p interpolation between the k-points, spin-polarised): 4.6 min on 4 vCPUs (AMD EPYC)."]}}